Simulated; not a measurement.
{"material": "amorphous SiO₂/largely crystalline HfO₂ with an oxide layer of 75% Li and 25% Ca", "family": "dipole layers between amorphous silica and largely crystalline hafnia", "design": {"dopant": "Li", "codopant": "Ca", "share": 25}, "added_cations_1e14_per_cm2": {"Ca": 1.81, "Li": 5.44}, "method": "Learned potentials made this structure. NEP89 quenched the two films, and PET-MAD relaxed them, and then, with every mass set to 25 u, melted the middle of the stack at 5000 K, held it at 3200 K for 4.5 ps, cooled it to 1400 K in 9 ps and then to 100 K, and relaxed it. r²SCAN at 500 eV (PAW, Γ point, dipole correction) then relaxed it for up to 12 steps, towards 0.12 eV/Å. Atoms tagged 0 stayed where the potentials put them, and those tagged 2 moved as one body. The undoped stacks' and crystalline oxides' values were calculated beforehand in the DFT code, with the same PAW files. A threshold shift is the vacuum step of a blank, which is the same stack with a layer of HfO₂, less this stack's.", "check_against_measurements": "This method missed its check: for six elements, differences between mean shifts were 0.32 V off, where 0.25 was allowed and predicting no change gives 0.44. That supports a large change's direction, and not its size. The other quantities are unchecked. No measured shift was compared for Ca. No measured shift was compared for Li.", "limits": "There is no silicon channel, gate metal or fixed charge, and the layer was put at the interface by hand. The potentials have no explicit long-range electrostatics. PET-MAD's energies favour large dipoles more than r²SCAN's do, so it probably exaggerates differences between layers. The slab's free faces can set its gap. The melt's height is fixed by an assumed volume for each oxide, which the added thickness mostly repeats.", "note": "This is one small glass. Its step scatters from glass to glass by 0.6 to 1.2 V, depending on the layer, so only the mean of many is a prediction. A state's shares are as the DFT code divides it among the atoms, and another division would give other shares.", "zero_of_the_shifts": "The blank only adds HfO₂ to HfO₂, which should shift nothing, yet its vacuum step lies 0.26 ± 0.05 V from that of the stack with no layer, for an unknown cause. So the zero of these shifts is unsure by about that much, and those from the blank were mostly more negative than the measured ones.", "threshold_shift_of_all_cells_V": {"mean": -0.872, "standard_error": 0.086, "cells": 127, "mean_from_the_stack_with_no_layer": -0.613}, "r2SCAN": {"vacuum_step_hafnia_less_silica_eV": 0.598, "slab_gap_eV": 3.724, "highest_filled_state_shares": {"O": 0.95, "Si": 0.0, "Hf": 0.05, "Li": 0.0, "Ca": 0.0}, "lowest_empty_state_shares": {"O": 0.69, "Si": 0.26, "Hf": 0.0, "Li": 0.04, "Ca": 0.01}, "threshold_shift_V": -1.605, "largest_force_left_eV_per_angstrom": 0.382, "dopants": {"Ca": {"effective_coordination_number": 4.18, "oxygen_bond_angstrom": 2.236, "share_of_its_oxygens_on_Si": 0.89, "share_of_its_oxygens_on_Hf": 0.33}, "Li": {"effective_coordination_number": 3.13, "oxygen_bond_angstrom": 1.999, "share_of_its_oxygens_on_Si": 0.74, "share_of_its_oxygens_on_Hf": 0.42}}, "Si_O_Si_bridges": 39, "oxygens_on_one_Si": 18, "O_O_bonds": 0}, "structure_from_the_learned_potentials": {"cell_angstrom": [10.5, 10.5, 28.0], "elements": "O Si O Si O O O O O O Si O Si O O O O Si O Si O O O Si O O Si O O O O Si Si Si O O Si O Si O O O O O O O Si Si Si O Si O Si Si O Si O O O O Si O Si Si O O O O O O Si O O Hf O O Hf Hf Hf Hf O Hf O O Hf O Hf Hf Hf Hf O Hf O O O Hf O O Hf Hf O O O O O O O O O O O Hf Hf O O O O O Hf O Hf Hf O Hf Hf O O O Hf O O O O O O O Hf O O O O O O O Li O Li O Ca Li O Li O Li Ca O Li", "tags": "0111001110100100101001000110011000001110001100011101000001111011111110112112122221121222211112211221122221221212112122212112111222211211111212111111111111111", "positions_angstrom": [[3.092, 1.121, 7.718], [0.816, 9.341, 10.488], [4.578, 9.129, 10.756], [4.108, 7.267, 16.0], [2.183, 6.984, 5.926], [3.866, 6.94, 7.967], [1.044, 1.631, 12.508], [10.213, 8.447, 9.686], [1.488, 2.099, 9.842], [9.058, 6.115, 8.636], [3.41, 8.865, 11.982], [5.565, 9.463, 7.559], [1.804, 0.98, 8.683], [10.388, 6.129, 10.815], [3.583, 2.873, 5.904], [0.832, 9.074, 6.565], [6.361, 2.174, 13.082], [8.568, 6.41, 7.125], [3.364, 10.16, 12.896], [7.041, 9.083, 8.121], [3.903, 4.361, 8.201], [7.21, 4.667, 14.613], [1.005, 6.893, 8.238], [4.42, 4.039, 6.686], [9.868, 6.897, 6.236], [8.816, 1.128, 12.965], [7.368, 1.24, 12.202], [9.535, 0.22, 5.557], [8.294, 2.97, 8.186], [2.819, 3.432, 11.727], [4.069, 3.454, 14.009], [8.001, 0.454, 6.09], [0.483, 0.132, 6.292], [3.167, 1.306, 6.112], [6.786, 10.088, 5.352], [8.024, 4.979, 6.503], [0.088, 5.347, 12.268], [6.722, 10.215, 12.036], [6.202, 9.011, 11.109], [7.524, 7.674, 7.367], [7.779, 2.079, 5.911], [0.487, 0.898, 7.738], [7.008, 9.156, 9.69], [7.876, 7.346, 14.729], [7.997, 10.326, 7.619], [5.934, 3.531, 6.893], [3.774, 6.914, 6.323], [6.261, 5.99, 11.075], [1.43, 2.754, 11.398], [1.908, 8.536, 11.335], [7.532, 3.424, 6.835], [1.461, 5.738, 12.939], [3.947, 5.738, 9.074], [5.308, 9.598, 5.962], [4.627, 8.132, 5.611], [0.841, 7.464, 6.714], [4.285, 0.281, 5.545], [7.562, 5.106, 11.014], [3.826, 6.082, 14.9], [1.895, 10.03, 9.409], [10.333, 0.554, 12.8], [4.343, 5.45, 5.858], [10.325, 6.862, 9.4], [7.011, 7.944, 15.996], [6.531, 7.523, 11.61], [9.364, 5.57, 13.313], [0.156, 3.813, 11.566], [2.977, 5.812, 10.326], [0.141, 10.201, 14.099], [1.712, 0.873, 5.48], [8.38, 5.785, 14.622], [5.478, 6.047, 9.618], [3.766, 3.039, 20.642], [5.788, 6.27, 18.747], [2.214, 1.188, 19.025], [8.966, 8.285, 22.596], [1.783, 6.549, 18.288], [10.263, 3.034, 22.224], [2.352, 8.287, 21.123], [5.015, 3.035, 22.226], [6.487, 10.035, 20.834], [9.08, 9.631, 18.522], [7.736, 9.334, 16.591], [9.015, 6.534, 20.638], [3.365, 5.487, 12.327], [8.966, 1.287, 22.596], [10.263, 6.534, 22.224], [10.264, 10.034, 22.225], [7.6, 1.284, 21.12], [0.214, 4.381, 16.501], [4.26, 6.57, 17.491], [3.861, 3.242, 18.459], [4.677, 3.675, 16.52], [9.015, 10.033, 20.639], [3.717, 8.287, 22.6], [2.987, 4.305, 15.482], [5.475, 8.061, 15.52], [3.717, 4.791, 22.6], [2.351, 4.788, 21.124], [5.904, 3.181, 14.874], [7.056, 6.754, 17.132], [0.907, 4.785, 22.646], [3.717, 1.288, 22.599], [8.967, 4.786, 22.597], [1.238, 6.536, 20.835], [0.054, 5.393, 18.375], [9.017, 3.035, 20.638], [6.16, 8.284, 22.644], [5.234, 9.4, 17.861], [6.488, 3.034, 20.835], [10.351, 10.287, 11.336], [5.014, 10.034, 22.225], [1.106, 1.501, 17.431], [10.27, 8.001, 18.322], [6.159, 1.284, 22.647], [1.141, 3.688, 14.914], [1.238, 3.035, 20.837], [1.238, 10.037, 20.836], [7.601, 4.784, 21.121], [7.592, 1.987, 10.793], [2.35, 1.286, 21.125], [8.894, 6.476, 18.334], [2.454, 8.363, 19.013], [7.6, 8.285, 21.121], [3.401, 9.957, 18.191], [2.561, 4.889, 19.071], [3.782, 7.445, 12.597], [3.766, 10.036, 20.641], [5.014, 6.534, 22.224], [6.487, 6.534, 20.834], [3.766, 6.538, 20.64], [7.643, 5.077, 19.022], [7.81, 0.915, 18.797], [0.909, 8.285, 22.648], [6.514, 1.606, 15.893], [2.219, 3.224, 17.156], [6.326, 0.533, 17.516], [5.237, 4.514, 19.002], [1.752, 5.781, 16.476], [0.909, 1.284, 22.648], [4.735, 1.396, 18.321], [6.159, 4.784, 22.646], [7.715, 8.154, 19.072], [2.959, 8.35, 16.328], [3.785, 8.882, 9.017], [10.221, 0.056, 17.225], [7.926, 1.361, 9.086], [10.015, 2.775, 17.393], [2.2, 9.691, 14.756], [8.742, 2.946, 18.743], [9.2, 5.613, 16.05], [6.516, 3.625, 11.792], [2.545, 0.411, 16.577], [9.352, 10.15, 15.497], [8.904, 3.862, 10.033], [5.314, 5.128, 12.074], [3.664, 1.962, 12.847]]}, "structure_after_r2SCAN": {"cell_angstrom": [10.5, 10.5, 28.0], "elements": "O Si O Si O O O O O O Si O Si O O O O Si O Si O O O Si O O Si O O O O Si Si Si O O Si O Si O O O O O O O Si Si Si O Si O Si Si O Si O O O O Si O Si Si O O O O O O Si O O Hf O O Hf Hf Hf Hf O Hf O O Hf O Hf Hf Hf Hf O Hf O O O Hf O O Hf Hf O O O O O O O O O O O Hf Hf O O O O O Hf O Hf Hf O Hf Hf O O O Hf O O O O O O O Hf O O O O O O O Li O Li O Ca Li O Li O Li Ca O Li", "tags": "0111001110100100101001000110011000001110001100011101000001111011111110112112122221121222211112211221122221221212112122212112111222211211111212111111111111111", "positions_angstrom": [[3.092, 1.121, 7.718], [1.066, 9.136, 10.574], [4.914, 8.963, 11.033], [4.427, 6.337, 15.763], [2.183, 6.984, 5.926], [3.866, 6.94, 7.967], [1.402, 1.396, 12.389], [10.347, 8.328, 9.862], [1.69, 2.131, 9.809], [9.058, 6.115, 8.636], [3.635, 8.7, 12.064], [5.565, 9.463, 7.559], [1.804, 0.98, 8.683], [10.397, 5.879, 10.734], [3.583, 2.873, 5.904], [0.832, 9.074, 6.565], [6.851, 1.789, 12.895], [8.568, 6.41, 7.125], [3.27, 9.898, 13.002], [7.041, 9.083, 8.121], [3.903, 4.361, 8.201], [7.288, 3.947, 14.42], [1.005, 6.893, 8.238], [4.42, 4.039, 6.686], [9.868, 6.897, 6.236], [9.273, 0.856, 13.134], [7.943, 0.883, 12.143], [9.535, 0.22, 5.557], [8.294, 2.97, 8.186], [2.995, 3.424, 11.821], [4.445, 2.394, 14.007], [8.001, 0.454, 6.09], [0.483, 0.132, 6.292], [3.167, 1.306, 6.112], [6.786, 10.088, 5.352], [8.024, 4.979, 6.503], [0.197, 5.112, 12.176], [7.303, 9.842, 12.106], [6.557, 8.781, 11.173], [7.524, 7.674, 7.367], [7.779, 2.079, 5.911], [0.487, 0.898, 7.738], [7.11, 9.096, 9.675], [8.229, 6.541, 14.663], [7.997, 10.326, 7.619], [5.934, 3.531, 6.893], [3.774, 6.914, 6.323], [6.345, 5.772, 10.971], [1.698, 2.639, 11.394], [2.415, 8.348, 10.981], [7.532, 3.424, 6.835], [1.438, 5.746, 12.897], [3.947, 5.738, 9.074], [5.308, 9.598, 5.962], [4.627, 8.132, 5.611], [0.841, 7.464, 6.714], [4.285, 0.281, 5.545], [7.501, 4.708, 10.91], [3.966, 5.278, 14.555], [1.846, 10.054, 9.448], [10.808, 0.345, 13.031], [4.343, 5.45, 5.858], [10.345, 6.777, 9.413], [7.28, 7.028, 15.895], [6.885, 7.246, 11.478], [9.417, 4.883, 13.12], [0.397, 3.613, 11.508], [3.032, 5.795, 10.361], [0.658, 10.208, 14.448], [1.712, 0.873, 5.48], [8.549, 4.957, 14.495], [5.51, 5.995, 9.571], [4.051, 1.876, 20.415], [6.009, 5.114, 18.536], [2.475, 0.113, 18.748], [9.251, 7.122, 22.37], [1.859, 5.425, 18.21], [10.548, 1.871, 21.998], [2.637, 7.124, 20.897], [5.3, 1.872, 22.0], [6.772, 8.872, 20.608], [9.365, 8.5, 18.326], [7.986, 8.395, 16.52], [9.3, 5.371, 20.412], [3.42, 5.376, 12.415], [9.251, 0.124, 22.37], [10.548, 5.371, 21.998], [10.549, 8.87, 21.999], [7.885, 0.122, 20.894], [0.544, 3.325, 16.195], [4.651, 5.397, 17.073], [4.066, 2.112, 18.274], [5.02, 2.678, 16.447], [9.3, 8.87, 20.412], [4.002, 7.124, 22.373], [3.396, 3.444, 15.384], [5.789, 7.116, 15.28], [4.002, 3.628, 22.374], [2.636, 3.625, 20.898], [6.244, 2.212, 14.827], [7.328, 5.744, 16.916], [1.192, 3.622, 22.42], [4.002, 0.125, 22.372], [9.251, 3.623, 22.371], [1.523, 5.374, 20.609], [0.205, 4.126, 18.124], [9.302, 1.872, 20.412], [6.445, 7.121, 22.418], [5.537, 8.293, 17.705], [6.773, 1.871, 20.609], [10.821, 9.76, 11.809], [5.299, 8.871, 21.999], [1.447, 0.376, 17.06], [10.538, 6.796, 18.125], [6.444, 0.121, 22.421], [1.619, 2.97, 14.569], [1.522, 1.872, 20.611], [1.523, 8.874, 20.61], [7.886, 3.622, 20.894], [8.391, 1.457, 10.72], [2.635, 0.123, 20.898], [9.104, 5.316, 18.082], [2.741, 7.191, 18.789], [7.885, 7.122, 20.895], [3.687, 8.823, 17.96], [2.761, 3.737, 18.851], [3.743, 7.352, 12.892], [4.051, 8.873, 20.414], [5.299, 5.371, 21.998], [6.772, 5.371, 20.607], [4.051, 5.374, 20.414], [7.831, 3.954, 18.76], [8.11, -0.188, 18.602], [1.193, 7.122, 22.422], [6.939, 0.599, 15.737], [2.466, 2.182, 16.849], [6.617, -0.546, 17.339], [5.404, 3.404, 18.887], [2.01, 4.82, 16.369], [1.193, 0.121, 22.422], [5.01, 0.294, 18.101], [6.444, 3.62, 22.42], [8.018, 7.012, 18.863], [3.322, 7.41, 16.199], [3.649, 8.635, 9.376], [10.592, -1.079, 17.13], [8.208, 1.241, 8.948], [10.263, 1.603, 16.794], [2.273, 8.584, 14.635], [9.194, 1.773, 18.463], [9.459, 4.536, 15.8], [6.672, 3.672, 12.427], [2.936, -0.654, 16.32], [9.505, 10.161, 15.543], [9.047, 3.589, 10.088], [5.351, 5.138, 12.073], [3.266, 1.232, 13.262]]}, "run_times": ["melt and quench of 2 cells with the learned potential PET-MAD, 64 runs (157 atoms): 1,968 to 5,883 s each on 4 vCPUs (AMD EPYC, Intel Xeon).", "r²SCAN relaxation, 127 runs (157 atoms): 94 to 970 s each on 16 vCPUs (AMD EPYC, Intel Xeon).", "HSE06 single point, 4 runs (157 atoms): 369 to 795 s each on 16 vCPUs (AMD EPYC, Intel Xeon)."]}